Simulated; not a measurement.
{"reaction": "[FeI2]2 → 2 FeI2", "what": "Splitting the dimer of iron diiodide, in the gas", "about": "Each species is calculated as one uncharged molecule in vacuum, in its lowest form found, whatever its form in a real solid, liquid or vapour. Molecules are chosen to fill series, and some have never been made.", "series": ["Splitting the dimer of MI2, in the gas", "Splitting the dimer of FeZ2, in the gas"], "method": {"program": "The DFT code, in Gaussian basis sets, with all electrons and scalar relativity (X2C).", "structures": "Shapes, conformers and spins were searched with the learned potential OrbMol-v2. The lowest few of each spin were then relaxed in PBE0-D3(BJ), which also gave the harmonic vibrations. That used x2c-TZVPPall on C and H, and the energies' basis on other atoms.", "energies": "Single points on those structures, each with a search for lower electronic states, in x2c-TZVPPall (quadruple zeta from K on) with added diffuse functions, and with no counterpoise correction. Open shells are unrestricted, and so is a singlet where that lowers it. Each species has the spin that is lowest in ωB97M-V, which is the main method. ωB97M(2) is a double hybrid. Its second-order term can fail badly for a partly filled d shell, above all in the first row.", "thermal_terms": "An ideal gas at 1 bar, of rigid rotors with PBE0-D3(BJ)'s unscaled harmonic vibrations. The entropy of modes under about 100 cm⁻¹ is damped by Grimme's formula. Only one conformer counts, so entropies and free energies of floppy molecules are rough. All the methods share these terms, and the spin–orbit shift.", "charges_and_bond_orders": "Intrinsic charges and spin populations come from the DFT code's own form of intrinsic atomic orbitals, and bond orders are Wiberg–Mayer indices in similar orbitals.", "spin_orbit_coupling": "Its shift is that of self-consistent two-component PBE0, in a triple-zeta basis with spin–orbit core potentials on heavy atoms. A light degenerate radical has its first-order lowering instead, and a free F, Cl or Br atom has its hydride's shift plus that lowering (an atom's from the DFT code's built-in PBE atom)."}, "check_against_measurements": "On 20 measured enthalpies of splitting dimers (halides of Li, Na, K, Al, Ga, In, Sn and Fe, and Al2Me6), ωB97M-V is off by a mean of 5 kJ/mol (3.1%), and passes the marks that were set beforehand. Its changes between like molecules are 14% off, and 28 of the 28 clear ones have the right sign. The other methods' mean errors are PBE0-D3(BJ) 3.7%, r²SCAN-D4 3.7%, ωB97M(2) 2.9%, CCSD(T) 1.5% on 12. CCSD(T)'s leaves out 2 cases with a free Cu atom or opposed spins, withheld by a rule made after this check showed that such values can be far off.", "check_of_the_search": "Of 139 random reactions that were searched again, with 2.5 times the effort and other random starts, 0 of 263 species and 2 of 32 saddles came out over 4 kJ/mol lower. The largest fall in a barrier was 41 kJ/mol (13%). The reaction enthalpies moved by a mean of 0.1 kJ/mol (0.04%). That leaves out 1 whose repeat hadn't ended.", "doubts": ["Some of these results are doubtful; see the notes after them."], "products_less_reactants": {"enthalpy_at_298_K_kJ_per_mol": {"ωB97M-V": 157.6, "PBE0-D3(BJ)": 159.2, "r²SCAN-D4": 177.0, "ωB97M(2)": 169.5}, "agreement": "The 4 values agree on its sign. They span 19 kJ/mol, or 12% of ωB97M-V's.", "no_value": {"CCSD(T)": "A species has opposed spins, which this run wasn't set up to hold."}, "its_parts_kJ_per_mol": {"ωB97M-V electronic energy": 157.3, "spin–orbit shift": 0.0, "PBE0-D3(BJ) zero-point energy": -1.9, "heating to 298 K": 2.1}, "PBE0-D3(BJ)_entropy_at_298_K_J_per_mol_K": 172, "ωB97M-V_Gibbs_energy_at_1_bar_kJ_per_mol": {"298 K": 106, "500 K": 69, "700 K": 31}, "D3(BJ)_dispersion's_part_of_PBE0's_value_kJ_per_mol": 21.1}, "ceilings_on_the_rate": {"method": "A rough ceiling, as no path was searched: the equilibrium constant, times the rate at which the two products would rejoin if every collision of hard spheres 5 Å across did so, and at most kT/h. A barrier to rejoining, a change of spin or the need to line up makes the real rate lower, perhaps by powers of ten. It's the forward rate alone, in the high-pressure limit, so a small molecule at a reactor's pressure can be far slower, and a surface far faster. The rates aren't checked against measurements, and an error of 10 kJ/mol changes one 8-fold at 300 °C. The methods share their entropies, whose error can be tenfold too, and isn't in the spread.", "200 °C": {"log10_of_the_rate_per_s": {"ωB97M-V": 1.0, "PBE0-D3(BJ)": 0.8, "r²SCAN-D4": -1.1, "ωB97M(2)": -0.3}, "spread_across_methods_in_powers_of_ten": 2.1, "in_ωB97M-V": {"set_by": "the products' parting", "ΔH_kJ_per_mol": 158, "log10_of_the_prefactor_of_exp(−ΔH/RT)_per_s": 18.4}}, "300 °C": {"log10_of_the_rate_per_s": {"ωB97M-V": 4.1, "PBE0-D3(BJ)": 3.9, "r²SCAN-D4": 2.3, "ωB97M(2)": 3.0}, "spread_across_methods_in_powers_of_ten": 1.8, "in_ωB97M-V": {"set_by": "the products' parting", "ΔH_kJ_per_mol": 158, "log10_of_the_prefactor_of_exp(−ΔH/RT)_per_s": 18.5}}, "400 °C": {"log10_of_the_rate_per_s": {"ωB97M-V": 6.3, "PBE0-D3(BJ)": 6.1, "r²SCAN-D4": 4.8, "ωB97M(2)": 5.3}, "spread_across_methods_in_powers_of_ten": 1.5, "in_ωB97M-V": {"set_by": "the products' parting", "ΔH_kJ_per_mol": 157, "log10_of_the_prefactor_of_exp(−ΔH/RT)_per_s": 18.5}}}, "species": [{"species": "[FeI2]2", "name": "iron diiodide dimer", "formula": "Fe2I4", "spin": "singlet", "⟨S²⟩_in_ωB97M-V": 3.992, "spins_tried": ["singlet", "quintet", "nonet"], "electronic_energies_of_other_low_spins_over_this_one_kJ_per_mol": {"nonet": {"ωB97M-V": 10.0, "PBE0-D3(BJ)": 11.9, "r²SCAN-D4": 22.1, "ωB97M(2)": 15.5}}, "starts_relaxed": {"by the learned potential": 106, "by DFT, until clearly higher": 8}, "in_PBE0-D3(BJ)": {"bonds_to_the_centre": [{"ligand": "I", "count": 2, "distances_Å": {"Fe–I": 2.467}, "bond_order": 0.76, "relaxed_force_constant_N_per_m": 163, "ligand's_intrinsic_charge_e": -0.53}, {"ligand": "I", "count": 2, "binds": "bridging", "distances_Å": {"Fe–I": [2.623, 2.624]}, "sum_of_those_bonds'_orders": 0.87, "ligand's_intrinsic_charge_e": -0.46}], "angles_degrees": {"I–Fe–I": [106, 127]}, "distance_between_the_centres_Å": 3.167, "bond_order_between_the_centres": 0.03, "centre's_charge_e": {"intrinsic": 0.99, "Bader": 0.97}, "centre's_intrinsic_spin_population": 3.65, "dipole_moment_D": 0.11, "highest_filled_level_eV": -7.52, "orbital_gap_eV": 4.23, "zero_point_energy_kJ_per_mol": 9.1, "entropy_at_298_K_J_per_mol_K": 479, "strongest_harmonic_infrared_bands_[cm⁻¹,km/mol]": [[114, 1], [232, 30], [288, 135]], "atoms_Å": "Fe 0.000 0.000 0.000; I 2.172 -0.025 1.170; I -1.803 -1.905 -0.033; Fe -2.756 0.004 -1.560; I -4.878 -0.016 -2.820; I -0.976 1.930 -1.486"}}, {"species": "FeI2", "name": "iron diiodide", "formula": "FeI2", "spin": "quintet", "⟨S²⟩_in_ωB97M-V": 6.012, "spins_tried": ["singlet", "triplet", "quintet"], "starts_relaxed": {"by the learned potential": 22, "by DFT, until clearly higher": 9}, "in_PBE0-D3(BJ)": {"bonds_to_the_centre": [{"ligand": "I", "count": 2, "distances_Å": {"Fe–I": 2.472}, "bond_order": 0.71, "relaxed_force_constant_N_per_m": 168, "ligand's_intrinsic_charge_e": -0.55}], "angles_degrees": {"I–Fe–I": [180]}, "centre's_charge_e": {"intrinsic": 1.09, "Bader": 1.03}, "centre's_intrinsic_spin_population": 3.82, "dipole_moment_D": 0.0, "highest_filled_level_eV": -7.71, "orbital_gap_eV": 4.07, "zero_point_energy_kJ_per_mol": 3.6, "entropy_at_298_K_J_per_mol_K": 325, "strongest_harmonic_infrared_bands_[cm⁻¹,km/mol]": [[347, 98]], "atoms_Å": "Fe 0.000 0.000 0.000; I 1.700 -0.990 1.496; I -1.700 0.988 -1.496"}}], "notes_on_the_results": {"doubts": ["In ωB97M-V, [FeI2]2 is a mixture of spins (⟨S²⟩ is 3.99, against 0.00 for a pure singlet), and its energy isn't corrected for that.", "In ωB97M-V the nonet of [FeI2]2 is only 10 kJ/mol higher, which is too little to be sure of its spin."], "remarks": ["The dimer is bridged by 2 I."]}, "run_times": ["search over shapes, conformers and spins, with the learned potential OrbMol-v2, 2 runs (3 to 6 atoms): 17 to 60 s each on 4 vCPUs (AMD EPYC, Intel Xeon).", "PBE0-D3(BJ) relaxations and vibrations, in the DFT code (6 atoms): 8,264 s on 16 vCPUs (AMD EPYC).", "single points in four functionals, with PBE0's charges and bond orders, in the DFT code, 2 runs (6 atoms): 1,005 to 2,212 s each on 8 vCPUs (AMD EPYC).", "PBE0-D3(BJ) relaxations and vibrations, in the DFT code (3 atoms): 5,026 s on 4 vCPUs (AMD EPYC).", "single points in four functionals, with PBE0's charges and bond orders, in the DFT code (3 atoms): 599 s on 4 vCPUs (AMD EPYC).", "PBE0 single points without and with spin–orbit coupling, in the DFT code (6 atoms): 851 s on 8 vCPUs (AMD EPYC).", "CCSD(T) in a triple-zeta basis, and MP2 in a quadruple-zeta one, in the DFT code (6 atoms): 2,757 s on 16 vCPUs (AMD EPYC).", "PBE0 single points without and with spin–orbit coupling, in the DFT code (3 atoms): 127 s on 4 vCPUs (AMD EPYC).", "CCSD(T) in a triple-zeta basis, and MP2 in a quadruple-zeta one, in the DFT code (3 atoms): 227 s on 8 vCPUs (AMD EPYC)."]}